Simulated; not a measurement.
{"formula": "SrMgSb2", "space_group": "P4/nmm", "property": "plasma frequency and Fermi velocity", "method": {"name": "r²SCAN+rVV10", "program": "The DFT code and BoltzTraP2 26.3.1", "known_error": "In our tests on 28 metals, its plasma frequencies missed the measured ones by 13% in the median and were mostly too high, most of all in the magnets Fe and FeSn, at 1.7 and 2.6 times the measured."}, "caution": "Some of these results are doubtful; see the notes after them.", "structure": {"origin_choice": 2, "cell": {"a": 4.472, "c": 11.857}, "sites": [["Sr", "2c", 0.25, 0.25, 0.2803], ["Mg", "2a", 0.75, 0.25, 0], ["Sb", "2b", 0.75, 0.25, 0.5], ["Sb", "2c", 0.25, 0.25, 0.8486]], "relaxed_in": "r²SCAN+rVV10", "starting_structure": "a calculated one from the Alexandria database"}, "values": {"plasma_frequency_eV": null, "rms_fermi_velocity_1e5_m_per_s": null, "resistivity_times_mean_free_path_1e-16_ohm_m2": null}, "ground_state": {"method": "r²SCAN+rVV10", "program": "dft", "energy_above_hull_meV_per_atom": 27, "magnetic_order": "none"}, "notes_on_the_results": {"notes": ["The sums over the Fermi surface are at 300 K, without spin–orbit coupling. The plasma frequency is Drude's, unscreened. All electrons are taken to have one mean free path λ, which isn't calculated. Correlations that make electrons heavier are left out. The figures below failed a check, so they are only a guide, and aren't given as values.", "The plasma frequency is 4.68 eV in the ab plane and 0.27 along c, with a root mean square of 3.83. The root-mean-square velocity is 8.31 × 10⁵ m/s. On their own k-mesh, these sums have 0.24 states per eV and atom at the Fermi level.", "The resistivity times λ is 29.7 × 10⁻¹⁶ Ω m² in the ab plane and 610 along c, with a harmonic mean of 43.5.", "These figures aren't settled: between the two densest k-meshes that were used, the lowest, the middle and the highest plasma frequency differ by 0.00, 0.58 and 0.58 eV, and their root mean square by 12%.", "These figures fail our check of the slopes at some points, where the interpolated ones are about 8% too shallow.", "The remaining notes are on the crystal's structure and ground state.", "Another structure of this formula, one built by analogy in space group Pnma, lies 6 meV per atom below the crystal."]}, "run_times": {"this_property": ["r²SCAN+rVV10 single point with band energies (8 atoms, 196 k-points, bands at 45 k-points): 25 s on 4 vCPUs (Intel Xeon).", "r²SCAN+rVV10 single point with band energies, 16 runs (8 atoms, 196 k-points): from 9 s (bands at 234 k-points) to 73 s (bands at 2,673 k-points) on 16 vCPUs, summing to 7.2 min.", "BoltzTraP2, band interpolation and Boltzmann transport, 5 runs (8 atoms): from 5 s (3 bands, 45 irreducible k-points) to 21 s (4 bands, 1,440 irreducible k-points) on 4 vCPUs (AMD EPYC), summing to 47 s.", "BoltzTraP2, band interpolation and Boltzmann transport, 2 runs (8 atoms, 4 bands): 80 s (3,927 irreducible k-points) and 9.2 min (10,695 irreducible k-points) on 32 vCPUs.", "Together these used 7.6 vCPU-hours."]}}